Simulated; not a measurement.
{"property": "capture of carriers at a defect's level", "host": "β-Ga₂O₃", "formula": "Ga2O3", "space_group": "C2/m", "defect": "Be on a site of Ga next to Zn on a site of Ga", "symbol": "Be_Ga–Zn_Ga", "level": "(+2/+1)", "lies_on": "site 1 of Ga's 2 kinds (4 O at a mean 1.84 Å in the crystal) and site 1 of Ga's 2 kinds (4 O at a mean 1.84 Å in the crystal)", "series": ["Capture at the levels of Be_Ga–Zn_Ga in β-Ga₂O₃", "Capture at the (+2/+1) level of Be_Ga in β-Ga₂O₃, alone and with a neighbouring defect", "Capture at the (+2/+1) level of Zn_Ga in β-Ga₂O₃, alone and with a neighbouring defect"], "method": "Every value is calculated by DFT, and not measured, in our plane-wave PAW DFT code. Each is under its method's name: the screened hybrid HSE06; DD-r²SCAN, which is r²SCAN with a share of 1/ε∞ = 0.265 of unscreened exact exchange; the middle-range hybrid HISS; or plain r²SCAN, whose gap is too narrow. The cell has 170 sites, on r²SCAN's lattice, with one mean-value k-point and smooth cutoffs centred on 510 eV (HSE06 and HISS) and 540 eV (DD-r²SCAN and r²SCAN). Each charge's start came from a search of many sites, shapes and spins in r²SCAN and HSE06, on an earlier build. HSE06 relaxed those starts. To find two states that a downhill path joins, one charge's structure is then given the other charge and relaxed. Each method relaxed both states at those spins, and followed each along the line through the minima, with closed shells kept unpolarised. Lower electronic states were searched for at both minima's structures, and not at the other points. The points take a looser SCF tolerance than the default, which moved a test's energy by under 0.2 meV. Where the carrier leaves its orbital on the defect, the difference of the two curves is extended as a straight line. Levels have Kumagai and Oba's correction (Phys. Rev. B 89, 195205), and count from that method's own band edges. The ions beyond the cell are added, as a second vibration that a point charge displaces, to the relaxation energies, Huang–Rhys factors, light, barriers and cross-sections. Cross-sections follow Alkauskas, Yan and Van de Walle (Phys. Rev. B 90, 075202), on each method's anharmonic curves. All take HSE06's electron–phonon coupling with the bands within 26 meV of the edge, uncorrected for the cell's charge, and a point charge's Sommerfeld factor at HSE06's harmonic mean mass. That analysis is by our own code. There is no spin–orbit coupling, dispersion term, vibrational entropy or narrowing of the gap by vibrations.", "lab_check": {"result": "This kind missed most of the marks that were set before it was compared with measurements. Only its levels passed. The figures are HSE06's, mostly for Si, Ge and GaN, and no gate oxide or silicon nitride was checked.", "levels": "Passed in HSE06 and DD-r²SCAN, and missed in the other two. 55 of 57 were found, and missed by 0.13 eV on average (10% of the gap), and by up to 0.67. DD-r²SCAN's missed by 0.13, HISS's by 0.18 and r²SCAN's by 0.28. Differences within a host missed by 0.14 eV, which is 90% of their mean size, though those over 0.2 eV had the right sign in 93% of pairs. The only three in oxides (Ga₂O₃ and ZnO) were all about 0.4 eV too shallow (34 to 71% of their depth). HSE06's gaps of GaN and AlN are 8% too narrow, and the other hybrids' 5 to 16% too wide. Oxides' gaps may be further off.", "relaxation_energies": "Missed. 20 were too large by 0.17 eV on average (53% of the measured mean), as an offset and not a factor, and the other hybrids' were larger still. In GaN about 0.07 eV of that comes from how the measured ones are defined. Changes within a host were good to 28%, and those over 0.1 eV had the right sign in 96% of pairs. Ten phonon energies were 37% too low, largely as they leave out the ions beyond the cell.", "light": "Missed. All 16 energies were too low, by 0.45 eV on average (17%; DD-r²SCAN's missed by 12% and HISS's by 11%) and by up to 1.3 in ZnO, though changes over 0.2 eV within a host all had the right sign. Ten widths in GaN were within 11% on average, but their order was unreliable.", "cross_sections": "Missed badly. 30 of 44 got a value. The 16 that release under three times their relaxation energy were off by a median factor of 10, and by up to 10⁵. The other 14 were off by a median factor of about 6,000, and by up to 10¹⁰ or more, nearly all too low, as were all 7 at attractive centres.", "barriers": "Missed. The cross-sections' own had a value for only 11, which missed by 0.02 eV on average, or as much as their size. Of the 16 classical barriers on the curves, 8 were under 0.1 eV, and the rest were 0.12 to 2.3 eV. So a high barrier or a small cross-section here doesn't show that the real capture is slow."}, "known_error": "A random sample, of 69 levels of 25 defects, was repeated in HSE06 in a cell about twice as large, at one k-point. In gaps over 2 eV the levels moved by 0.3% of the gap on average, the relaxation energies by 1.5% of their mean and the barriers by 5% of theirs. In narrower gaps those were 1.3%, 7% and 27%, the last mostly in a few cases. Cross-sections typically moved under twofold, but at worst by over 10⁵ (in Ge). By the later, fuller set of those repeats, about one in nine distances between the minima, and one in seven Huang–Rhys factors, moved by 10% or more. Searching 26 crossings in all coordinates changed their barriers by about 20% of their mean, and lowered 5 by over 0.1 eV. In a small cell, VASP's HSE06 repeated 172 sums of the two relaxation energies to 0.3% of their mean in the wider gaps, and to 0.5% in the narrower. In one more it ended in another electronic state, and was 55% higher. A barrier that rests on an extended curve is rough. Searching 61 defects again, with three times the random moves, found a lower state at 7 of their 183 stable charges (4%).", "definitions": "Q is the mass-weighted distance along the straight line from the higher charge's minimum (x = 0) to the lower's (x = 1). A charge's relaxation energy is its energy at the other's structure above its own minimum. Its phonon energy is from the cell's curvature along Q about that minimum, and its Huang–Rhys factor counts the phonons in its relaxation. A barrier on the curves is the least classical energy at which the two states meet, with the carrier at its band's edge. Tunnelling or a crossing off the line can make a real activation energy far lower, and a repulsive centre's field adds to it. Marcus's is (released − λ)²/4λ, for the mean relaxation energy λ, where the two are within twofold. A capture is inverted if it releases more than the final charge's relaxation energy. Light's energies are vertical ones, between the level and that band's edge. They're given where they lie in the gap and both charges keep the carrier on the defect, and don't show that it glows. A width is at half height, for a Gaussian. It takes one vibration along the line for all those in the cell, and so is narrower than they would give wherever soft and stiff ones both take part. A cross-section is for direct capture by many phonons alone, into one final structure, and is the coefficient over √(3kT/m), with the density-of-states mass. It leaves out capture through excited or hydrogen-like states, other vibrations, Auger capture and light, so a real one can be far larger. The carrier is taken to be in its band, though many oxides trap holes by themselves. A host's atom between the sites, with an empty site beside it, has sometimes just swung aside by about 1 Å, with its bonds whole. A small v is a vacancy.", "notes_with_values_in_HSE06_unless_they_name_another_method": ["In this host HSE06 traps a hole with no defect, about 0.24 eV from its band's edge. So a defect binds one only by as much as its level is deeper than that.", "Some of these results are doubtful; see the notes after them."], "band_gap_eV": {"HSE06": 4.21, "DD-r²SCAN": 5.54, "HISS": 5.39, "r²SCAN": 3.02}, "level_above_valence_band_eV": {"HSE06": 0.5, "DD-r²SCAN": 1.24, "HISS": 1.04, "r²SCAN": -0.15}, "distance_between_the_minima_u½Å": {"HSE06": 2.52, "DD-r²SCAN": 2.8, "HISS": 2.91, "r²SCAN": 1.96}, "longest_move_of_an_atom_Å": {"HSE06": 0.25, "DD-r²SCAN": 0.2, "HISS": 0.2, "r²SCAN": 0.2}, "part_of_each_relaxation_energy_from_ions_beyond_the_cell_eV": 0.3, "states": [{"charge": 2, "net_spin_μB": 2, "structure_in_HSE06": "One Zn lies on a 4-fold site of Ga, with 4 O at 1.86 to 2.05 Å. Those two atoms are 2.91 Å apart. Of the host's other atoms, these have drawn together: O–O from 2.95 to 1.48 Å. Of the host's other atoms, these have drawn apart: Ga–O from 1.94 to 3.03 Å and Ga–O from 1.94 to 2.53 Å.", "relaxation_is_a_rough_one_from_an_extended_curve_in": "HSE06 and r²SCAN", "relaxation_energy_eV": {"HSE06": 1.04, "DD-r²SCAN": 1.22, "HISS": 1.31, "r²SCAN": 0.73}, "phonon_energy_meV": {"HSE06": 33, "DD-r²SCAN": 32, "HISS": 31, "r²SCAN": 28}, "Huang_Rhys_factor": {"HSE06": 26.0, "DD-r²SCAN": 33.0, "HISS": 36.0, "r²SCAN": 19.0}}, {"charge": 1, "net_spin_μB": 1, "structure_in_HSE06": "One Zn lies on a 4-fold site of Ga, with 4 O at 1.90 to 2.02 Å. Those two atoms are 2.98 Å apart. Of the host's other atoms, these have drawn together: O–O from 2.95 to 1.48 Å. Of the host's other atoms, these have drawn apart: Ga–O from 1.94 to 3.01 Å and Ga–O from 1.94 to 2.56 Å.", "relaxation_energy_eV": {"HSE06": 1.37, "DD-r²SCAN": 1.47, "HISS": 1.53, "r²SCAN": 0.92}, "phonon_energy_meV": {"HSE06": 38, "DD-r²SCAN": 37, "HISS": 37, "r²SCAN": 39}, "Huang_Rhys_factor": {"HSE06": 32.0, "DD-r²SCAN": 35.0, "HISS": 37.0, "r²SCAN": 20.0}}], "electron_capture": {"reaction": "Be_Ga–Zn_Ga(+2) + e⁻ → Be_Ga–Zn_Ga(+1)", "centre": "attractive", "energy_released_eV": {"HSE06": 3.71, "DD-r²SCAN": 4.3, "HISS": 4.35, "r²SCAN": 3.18}, "barrier_rests_on_an_extended_curve_in": "HSE06, DD-r²SCAN, HISS and r²SCAN", "Marcus's_barrier_eV": {"HSE06": 1.29, "DD-r²SCAN": 1.62, "HISS": 1.51, "r²SCAN": 1.67}, "emitted_light_eV": {"HSE06": 2.34, "DD-r²SCAN": 2.83, "HISS": 2.82, "r²SCAN": 2.26}, "its_width_at_0_K_eV": {"HSE06": 0.62, "DD-r²SCAN": 0.6, "HISS": 0.61, "r²SCAN": 0.5}, "absorbed_light_that_frees_the_carrier_eV": {"DD-r²SCAN": 5.53}, "doubts_on_the_cross_section": "The coupling along the line is very weak, as it is where symmetry forbids it, so other vibrations, or a band just past the edge, may carry the capture. An attractive centre often captures much faster through its hydrogen-like states.", "direct_multiphonon_cross_section_at_300_K_cm²": {"HSE06": "under 1e-24", "DD-r²SCAN": "under 1e-24", "HISS": "under 1e-24", "r²SCAN": "under 1e-24"}, "in_HSE06": {"coupling_eV_per_u½Å": 0.0037, "coupling_taken_at": "Be_Ga–Zn_Ga(+2)", "Sommerfeld_factor_at_300_K": 15.0}}, "hole_capture": {"reaction": "Be_Ga–Zn_Ga(+1) + h⁺ → Be_Ga–Zn_Ga(+2)", "centre": "repulsive", "energy_released_eV": {"HSE06": 0.5, "DD-r²SCAN": 1.24, "HISS": 1.04, "r²SCAN": -0.15}, "barrier_rests_on_an_extended_curve_in": "HSE06 and r²SCAN", "barrier_on_the_curves_eV": {"HSE06": 0.09, "DD-r²SCAN": 0.0, "HISS": 0.02}, "Marcus's_barrier_eV": {"HSE06": 0.1, "DD-r²SCAN": 0.0, "HISS": 0.03, "r²SCAN": 0.29}, "absorbed_light_that_frees_the_carrier_eV": {"HSE06": 1.87, "DD-r²SCAN": 2.71, "HISS": 2.57, "r²SCAN": 0.77}, "doubts_on_the_cross_section": "A point charge overstates the repulsion of so heavy or weakly screened a carrier.", "direct_multiphonon_cross_section_at_300_K_cm²": {"HSE06": 3.9e-21, "DD-r²SCAN": 1.1e-19, "HISS": 5.7e-20, "r²SCAN": "under 1e-24"}, "its_range_among_the_hybrids_in_decades": 1.5, "in_HSE06": {"coupling_eV_per_u½Å": 0.015, "coupling_taken_at": "Be_Ga–Zn_Ga(+2)", "Sommerfeld_factor_at_300_K": 1.4e-05, "coefficient_at_300_K_cm³_per_s": 2.4e-14, "cross_section_cm²": {"150 K": 5.7e-23, "450 K": 3.2e-20}, "its_activation_energy_near_300_K_eV": 0.15}}, "agreement_between_methods": {"the_level_lies": {"in the gap's lower half": "HSE06, DD-r²SCAN and HISS", "outside the gap": "r²SCAN"}, "the_lower_barrier_on_the_curves_is": {"the hole's": "HSE06, DD-r²SCAN, HISS and r²SCAN"}, "the_electron's_capture_is": {"inverted": "HSE06, DD-r²SCAN, HISS and r²SCAN"}, "the_hole's_capture_is": {"not inverted": "HSE06, HISS and r²SCAN", "inverted": "DD-r²SCAN"}, "range_of_λ_among_the_hybrids_as_percent_of_its_mean": 16}, "atoms_in_HSE06": {"orbital_that_takes_the_carrier": "By Löwdin's projections at x = 0.5 and one k-point, which can make like atoms differ, it has 63% on O7 (mostly p) and 17% on O8 (mostly p), and 4% on the half of the atoms that is furthest from the defect.", "bonds_and_near_distances_that_change_most_Å_from_+2_to_+1": ["O7–O8 2.42 → 2.82", "O7–Ga3 2.040 → 1.876", "O7–Zn1 2.048 → 1.928", "O7–Ga1 1.909 → 1.804", "Ga3–O10 1.949 → 2.018", "Ga2–O8 2.009 → 1.946", "Ga3–O9 2.064 → 2.108"], "columns": "atom | place at x = 0, in Å from the defect's middle | move to x = 1, in Å | moments at x = 0 and 1, in μB | Bader charges likewise", "nearest_atoms": ["Zn1 | -0.02 -1.44 -0.23 | 0.10 -0.10 0.02 | 0.02 0.01 | 1.37 1.36", "Be1 | 0.02 1.44 0.23 | -0.01 -0.01 -0.02 | 0.01 0.01 | 1.75 1.75", "O1 | -1.19 1.48 1.18 | 0.00 0.00 -0.01 | 0.00 0.00 | -1.48 -1.48", "O2 | 0.11 2.01 -1.28 | -0.02 0.00 -0.01 | 0.03 0.03 | -0.76 -0.76", "O3 | 1.03 0.17 0.34 | 0.01 0.00 -0.02 | 0.72 0.74 | -0.94 -0.93", "O4 | 0.79 2.81 -0.22 | -0.01 -0.01 -0.01 | 0.00 0.00 | -0.82 -0.82", "O5 | -0.28 -1.53 -2.07 | -0.02 0.01 0.00 | 0.01 0.01 | -1.31 -1.31", "O6 | -1.27 -1.53 1.21 | 0.02 0.00 0.00 | 0.00 0.00 | -1.33 -1.33", "O7 | 1.12 -3.07 0.27 | 0.07 -0.01 -0.14 | 0.71 0.00 | -0.85 -1.33", "Ga1 | 0.11 -4.63 -0.17 | 0.08 0.07 0.01 | 0.01 0.00 | 1.98 1.98", "Ga2 | -1.38 -3.02 2.52 | 0.04 0.00 0.01 | 0.00 0.00 | 2.05 2.05", "O9 | 2.93 -1.52 1.84 | -0.02 0.02 0.00 | 0.00 0.00 | -1.34 -1.34", "Ga3 | 3.15 -3.06 0.48 | -0.11 0.00 -0.05 | 0.01 0.00 | 2.05 2.05", "O10 | 4.99 -3.05 1.13 | -0.05 0.00 0.00 | 0.00 0.00 | -1.35 -1.34"]}, "curves_in_HSE06": {"columns": "x | Q in u½Å | the cell's energy in eV above its own minimum, of Be_Ga–Zn_Ga(+2) | of Be_Ga–Zn_Ga(+1). Brackets mark a point that the curve leaves out, as one charge's electrons are changing their state there or before it, and a dash one that wasn't obtained.", "points": ["-1.59 | -4.02 | 2.633 | –", "-1.21 | -3.05 | 1.425 | –", "-0.82 | -2.06 | 0.618 | –", "-0.42 | -1.05 | 0.153 | (1.804)", "0.00 | 0.00 | 0.000 | 1.077", "0.25 | 0.63 | 0.051 | 0.607", "0.50 | 1.26 | 0.198 | 0.270", "0.75 | 1.89 | 0.423 | 0.068", "1.00 | 2.52 | (0.695) | 0.000", "1.36 | 3.43 | (0.958) | 0.143", "1.73 | 4.37 | – | 0.607", "2.11 | 5.32 | – | 1.409", "2.49 | 6.29 | – | 2.612"]}, "host_crystal": {"primitive_cell_Å": ["0.0000 3.0398 0.0000", "-1.3888 0.0000 5.6410", "6.1283 -1.5199 0.0022"], "supercell_matrix": [[-2, -2, -1], [-4, 1, 0], [1, -1, -2]], "nearest_image_Å": 12.6, "means_over_directions_in_r²SCAN": {"optical_permittivity": 3.78, "static_permittivity": 11.0, "mean_longitudinal_optical_phonon_meV": 80}, "masses_of_one_band_and_valley_in_HSE06": {"electron": {"density_of_states": 0.27, "harmonic_mean": 0.27}, "hole": {"density_of_states": 3.7, "harmonic_mean": 3.6}}}, "notes_on_the_results": {"notes_with_values_in_HSE06_unless_they_name_another_method": ["The search for starts, in HSE06 or r²SCAN, met a state well under its own lowest Be_Ga–Zn_Ga(+2), at this charge or another, in which the host had rearranged further or another defect had formed. That state wasn't taken as a start.", "In r²SCAN the search's lowest Be_Ga–Zn_Ga(+2) had a net spin of 4 μB, but that method's values here are at HSE06's spin.", "This Be_Ga–Zn_Ga(+1) lies 0.05 eV above the lowest that was found at that charge, which lies on site 1 of Ga's 2 kinds (4 O at a mean 1.84 Å in the crystal) and site 2 of Ga's 2 kinds (6 O at a mean 2.00 Å in the crystal). The level between the two charges' lowest states, which needs a change of site, is at 0.44 eV from the valence band's edge.", "The search for starts, in HSE06 or r²SCAN, met a state well under its own lowest Be_Ga–Zn_Ga(+1), at this charge or another, in which the host had rearranged further or another defect had formed. That state wasn't taken as a start.", "In r²SCAN the level lies outside the gap, so one of the two charges would give up its carrier to a band."]}, "run_times": ["HSE06 relaxation and search for lower electronic states in our DFT code, 3 runs (170 atoms): 29 to 36 s each on one H100.", "HSE06 in our DFT code: both charges' relaxations, the points of both curves, and the searches for lower electronic states (170 atoms): 259 s on one H100.", "HSE06 relaxation of the perfect supercell, and band edges in the primitive cell, in our DFT code (170 atoms): 19 s on one H200.", "HSE06 electron–phonon couplings with the band edges in our DFT code (170 atoms): 215 s on one H100.", "DD-r²SCAN in our DFT code: both charges' relaxations, the points of both curves, and the searches for lower electronic states (170 atoms): 326 s on one H100.", "DD-r²SCAN relaxation of the perfect supercell, and band edges in the primitive cell, in our DFT code (170 atoms): 17 s on one H200.", "HISS in our DFT code: both charges' relaxations, the points of both curves, and the searches for lower electronic states (170 atoms): 434 s on one H100.", "HISS relaxation of the perfect supercell, and band edges in the primitive cell, in our DFT code (170 atoms): 51 s on one H200.", "r²SCAN in our DFT code: both charges' relaxations, the points of both curves, and the searches for lower electronic states (170 atoms): 1,469 s on 32 vCPUs (AMD EPYC 9755).", "r²SCAN relaxation of the perfect supercell, and band edges in the primitive cell, in our DFT code (170 atoms): 20 s on 32 vCPUs (AMD EPYC)."]}